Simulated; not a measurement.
{"formula": "Y3Au3Sb4", "space_group": "I-43d", "property": "refractive index and optical absorption", "method": {"name": "r²SCAN by independent particles, moved to HSE06's gap, without excitons, local fields, phonons or spin–orbit coupling", "program": "dft", "known_error": "In our tests on 54 crystals with direct gaps over 1.2 eV, it missed the refractive index measured below the gap by 3% on average, while Abbe numbers were about a quarter too high, and absorption near the edge was often only half the measured."}, "notes": ["If p, d or f levels of Au and Sb form a band edge, spin–orbit coupling mixes them, which can brighten a weak or forbidden transition, though not one that parity forbids."], "caution": "Some of these results are doubtful; see the notes after them.", "values": {"refractive_index_at_long_wavelengths": 4.57, "electronic_permittivity": 20.9, "refractive_index_at_589_nm": 5.08, "abbe_number": null, "onset_of_direct_absorption_at_1_per_μm_eV": 1.25, "onset_above_band_gap_eV": 0.28, "onset_of_direct_absorption_at_10_per_μm_eV": 1.6, "direct_absorption_at_589_nm_per_μm": 74, "efficiency_of_an_ideal_solar_cell_0.5_μm_thick_by_direct_absorption_percent": 24.2}, "structure": {"cell": {"a": 9.908}, "sites": [["Y", "12a", 0.375, 0, 0.25], ["Au", "12b", 0.875, 0, 0.25], ["Sb", "16c", 0.0867, 0.0867, 0.0867]], "relaxed_in": "r²SCAN", "starting_structure": "a measured one from the Crystallography Open Database"}, "ground_state": {"method": "r²SCAN", "program": "dft", "energy_above_hull_meV_per_atom": 0, "magnetic_order": "none"}, "notes_on_the_results": {"notes": ["Every transition is moved up by 0.21 eV, which makes the least direct gap 1.11 eV, as in HSE06. The band gap in HSE06 is 0.97 eV, and without phonons nothing is absorbed between the two.", "The transition across r²SCAN's least direct gap, at Γ, is weak: its Kane energy 2|p|²/m is 0.08 eV, as a mean over polarisations. Several states lie at each end, and the Kane energy is summed over those at one end. The first transition at that point whose mean Kane energy is 1 eV or more lies 0.53 eV higher.", "Up to 8 eV, the mean ε₂, smoothed, has a peak of 35 at 2.0 eV.", "Light of 589 nm lies above the direct gap, so the index there is the real part of a complex one, which we haven't tested and which can change fast with the wavelength. The index doesn't rise from 656 nm to 486, where it is 6.37 and 4.33, so it has no Abbe number.", "Sunlight (AM1.5G) offers 49.8 mA/cm² above the band gap of 0.97 eV, of which a film 500 nm thick on a mirror, with no reflection at its front, absorbs 38.9 by direct transitions. With only the radiative loss of a perfect absorber with that gap, a film's efficiency would be 24.2%.", "Spin–orbit coupling, which is left out, narrows the least direct gap by 0.13 eV, and may move the onsets by as much.", "The onsets share the error of HSE06's gap. In our tests on 27 semiconductors to which it gave under 1 eV, HSE06 missed the measured gap by 0.2 eV on average.", "The remaining notes are on the crystal's structure and ground state.", "Without spin–orbit coupling, a narrow gap in r²SCAN of a compound of Sb, Te, Hg or Tl can be too wide as well as too narrow."]}, "run_times": {"this_property": ["HSE06 single point with band energies (20 atoms, 32 k-points, bands at 1 k-point): 1.8 min on 16 vCPUs (AMD EPYC).", "r²SCAN single point with independent-particle optics, 2 runs (20 atoms, 4×4×4 k-mesh): 41 s (1 k-point for the optics, 60 empty bands) and 12 min (119 empty bands) on 4 vCPUs (AMD EPYC).", "Together these used 78 vCPU-minutes."]}}